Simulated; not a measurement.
{"formula": "K2Na3P3O10", "space_group": "C2/c", "property": "orbital make-up of the electronic states", "method": {"name": "r²SCAN, with Löwdin's projections of the states", "program": "our DFT code", "known_error": "In our tests on 61 crystals, our DFT code and VASP agreed within 0.05 eV on a centre and 1 point on a share nine times in ten, but another choice of orbitals often changes a share by 10 to 60% of itself, and typically moves a centre by 0.1 eV, or by 0.3 for an early metal's d and 0.7 for a metal's p."}, "notes": ["Our DFT code projects the states on free atoms' orbitals, made orthogonal by Löwdin's method, and our own script averages over energy, so counts and shares are approximate.", "A shell's centre is the mean energy of the middle 80% of its filled states, over all its element's atoms, and its marks are the means around their 10% and 90% points. Its count includes its share of the bonds, so a formally empty shell has one too.", "What a shell has below the lowest energy that is counted, as in the 2s bands of N, O and F, is left out, so its count can be short.", "Energies are from the valence-band top, and states are counted down to −12 eV, or −17 for K 3p. A shell may have gaps between its marks, so its centre is a mean and needn't be a level. Weight in a distant band can pull a mark far out, and the centre too.", "The shares of the highest filled and the lowest empty state are means over any states that are degenerate with them. Those within 0.3 eV can differ, since a flatter band nearby can outweigh that state.", "The remaining notes are on the crystal's structure and ground state.", "The gap in r²SCAN is typically 20 to 30% too narrow, by our tests."], "caution": "Some of these results are doubtful; see the notes after them.", "values": {"filled_shells": {"K 3p": {"electrons_per_atom": 6.0, "centre_eV": -11.35, "lower_mark_eV": -11.4, "upper_mark_eV": -11.3}, "P 3p": {"electrons_per_atom": 1.1, "centre_eV": -5.05, "lower_mark_eV": -9.1, "upper_mark_eV": -2.3}, "O 2p": {"electrons_per_atom": 5.1, "centre_eV": -2.63, "lower_mark_eV": -6.1, "upper_mark_eV": -0.6}}, "shares_within_0.3_eV_of_the_valence_band_top_percent": {"O 2p": 99, "the rest": 1}, "shares_within_0.3_eV_of_the_conduction_band_bottom_percent": {"O 2p": 2, "the rest": 98}, "shares_of_the_highest_filled_state_percent": {"O 2p": 99, "the rest": 1}, "shares_of_the_lowest_empty_state_percent": {"O 2p": 1, "the rest": 99}}, "structure": {"cell": {"a": 9.813, "b": 5.587, "c": 18.608, "beta": 96.16}, "sites": [["K", "8f", 0.0946, 0.2235, 0.5774], ["Na", "4c", 0.25, 0.25, 0], ["Na", "8f", 0.2193, 0.1885, 0.8297], ["P", "4e", 0, 0.4044, 0.25], ["P", "8f", 0.0677, 0.2743, 0.399], ["O", "8f", 0.0457, 0.211, 0.3116], ["O", "8f", 0.0749, 0.2817, 0.0768], ["O", "8f", 0.1218, 0.4562, 0.7308], ["O", "8f", 0.1429, 0.4888, 0.9054], ["O", "8f", 0.1516, 0.062, 0.4288]], "relaxed_in": "r²SCAN", "starting_structure": "a measured one from the Crystallography Open Database"}, "ground_state": {"method": "r²SCAN", "program": "our DFT code", "energy_above_hull_meV_per_atom": 0, "magnetic_order": "none"}, "notes_on_the_results": {"notes": ["The highest energy at which K 3p holds most of the states is −11.21 eV, and the next band begins 0.85 eV above that.", "The rest of the states lies in shells that aren't named, such as most elements' outer s, or in no orbital, as between the atoms. At the conduction-band bottom it is so large that the named shells are a poor description. Most metals' empty p shells aren't projected on, so their neighbours' counts and shares take in part of that weight."]}, "run_times": {"this_property": ["Our DFT code, r²SCAN single point with density of states (36 atoms, 75 k-points, 432-point k-mesh for the density of states): 78 s on 16 vCPUs (AMD EPYC)."]}}